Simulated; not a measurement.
{"formula": "CePdIn", "space_group": "P-62m", "property": "orbital make-up of the electronic states", "method": {"name": "r²SCAN, with Löwdin's projections of the states", "program": "our DFT code", "known_error": "In our tests on 61 crystals, our DFT code and VASP agreed within 0.05 eV on a centre and 1 point on a share nine times in ten, but another choice of orbitals often changes a share by 10 to 60% of itself, and typically moves a centre by 0.1 eV, or by 0.3 for an early metal's d and 0.7 for a metal's p."}, "notes": ["Our DFT code projects the states on free atoms' orbitals, made orthogonal by Löwdin's method, and our own script averages over energy, so counts and shares are approximate.", "A shell's centre is the mean energy of the middle 80% of its filled states, over all its element's atoms, and its marks are the means around their 10% and 90% points. Its count includes its share of the bonds, so a formally empty shell has one too.", "Energies are from the Fermi level, and states are counted down to −12 eV, or −17 for Ce 5d, In 5s and In 5p. A shell may have gaps between its marks, so its centre is a mean and needn't be a level. Weight in a distant band can pull a mark far out, and the centre too.", "Densities of states are of both spins, and are converged to about 5%, except beside narrow peaks and in dips. Those at the Fermi level are averaged over about 0.1 eV, so beside a steep edge they take in its tail.", "The rest of the states lies in shells that aren't named, such as most elements' outer s, or in no orbital, as between the atoms. Most metals' empty p shells aren't projected on, so their neighbours' counts and shares take in part of that weight.", "The d shell of Ce is wide enough to take in part of the neighbours' states, so its weight in the filled states and at the Fermi level can be too high.", "These states are calculated without spin–orbit coupling, which would split Ce 4f and In 5p.", "The remaining notes are on the crystal's structure and ground state.", "r²SCAN leaves the 4f electron of trivalent Ce at the Fermi level, which can make an insulator a metal. A partly filled 4f shell has several states in r²SCAN, and a calculation can end in one that is up to 0.1 eV per atom above the lowest.", "r²SCAN can give a metal moments that are too large, or that the real one lacks, and can choose the wrong order."], "caution": "The crystal's structure or ground state is in some doubt; see the notes after the results.", "structure": {"cell": {"a": 7.78, "c": 4.019}, "sites": [["Ce", "3f", 0.414, 0, 0], ["Pd", "1a", 0, 0, 0], ["Pd", "2d", "1/3", "2/3", 0.5], ["In", "3g", 0.7498, 0, 0.5]], "relaxed_in": "r²SCAN", "starting_structure": "a measured one from the Crystallography Open Database"}, "values": {"filled_shells": {"Ce 5d": {"electrons_per_atom": 2.1, "centre_eV": -2.18, "lower_mark_eV": -5.2, "upper_mark_eV": -0.2}, "Ce 4f": {"electrons_per_atom": 1.2, "centre_eV": -0.25, "lower_mark_eV": -1.6, "upper_mark_eV": -0.1}, "Pd 4d": {"electrons_per_atom": 9.2, "centre_eV": -3.3, "lower_mark_eV": -4.0, "upper_mark_eV": -2.5}, "In 5s": {"electrons_per_atom": 1.1, "centre_eV": -5.51, "lower_mark_eV": -7.3, "upper_mark_eV": -1.8}, "In 5p": {"electrons_per_atom": 2.0, "centre_eV": -2.07, "lower_mark_eV": -4.8, "upper_mark_eV": -0.3}}, "states_at_the_fermi_level_per_eV_per_atom": 1.13, "mean_states_per_eV_per_atom_in_ranges_from_the_fermi_level": {"−1.5 to 0 eV": 0.76, "−0.3 to 0 eV": 1.69, "0 to 0.3 eV": 0.58, "0 to 1.5 eV": 1.62}, "shares_at_the_fermi_level_percent": {"Ce 4f": 38, "Ce 5d": 27, "In 5p": 24, "Pd 4d": 5, "In 5s": 1, "the rest": 5}, "states_at_the_fermi_level_per_eV_per_atom_of_its_element": {"Ce 5d": 0.9, "Ce 4f": 1.27, "Pd 4d": 0.17, "In 5s": 0.04, "In 5p": 0.81}}, "ground_state": {"method": "r²SCAN", "program": "our DFT code", "energy_above_hull_meV_per_atom": 0, "magnetic_order": "antiferromagnetic", "kind_of_order_is_decided_in_this_method": false}, "notes_on_the_results": {"notes": ["Within 1.5 eV of the Fermi level the density of states, per eV and atom and averaged over about 0.1 eV, is highest (6.09) at the upper end of that range. Within 1.5 eV of the Fermi level it is lowest (0.22) at −1.35 eV.", "The remaining notes are on the crystal's structure and ground state.", "Learned potentials relaxed some other structures of this formula and put them higher, and DFT didn't calculate them, so one may still be lower.", "The magnetic order is undecided, since the lowest states are too close to rank with confidence."]}, "run_times": {"this_property": ["Our DFT code, r²SCAN single point with density of states (18 atoms, 180 k-points, 800-point k-mesh for the density of states, spin-polarised): 2.6 min on 16 vCPUs (AMD EPYC)."]}}